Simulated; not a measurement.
{"formula": "CsEuMnO3", "space_group": "Cmcm", "property": "magnetic ground state among collinear orders", "method": {"name": "r²SCAN+U (U = 1.7 eV on Mn)", "program": "dft", "known_error": "On oxides and halides with a U in our tests, it told rightly whether a magnet has a net moment or is an antiferromagnet in 158 of 184, missed measured ordered moments by 0.3 μB on average, and gave an order to 10 of 11 that really have none. Its competing phases and elements may have used any of our builds. Put on one zero, their energies agreed within 0.13 meV per atom in nine of ten, but about one magnetic run in fifty ended in another state."}, "notes": ["The moments are spins alone, and a site's is that within a sphere whose radius is about 0.4 of its atom's shortest bond.", "A label such as O1 counts that element's sites, in the structure's order.", "r²SCAN puts Eu's filled 4f levels too high, which narrows the gap of a compound of divalent Eu or closes it, and its volume can be 5% too small. It also binds trivalent Eu too weakly, by about 0.6 eV for each Eu atom beyond its usual error, in our test against measurement.", "Beside the open 4f shell of trivalent Ce, Eu or Yb, the gap in r²SCAN+U usually opens at the 4f levels, and was 4 to 8 times too narrow in our tests on five oxides."], "caution": "Some of these results are doubtful; see the notes after them.", "values": {"magnetic_order": "antiferromagnetic", "kind_of_order_is_decided_in_this_method": true, "net_moment_μB_per_formula_unit": 0.0, "site_moments_μB": {"Eu": [6.1, -6.1], "Mn": [3.73, -3.73], "O1": [0.05, -0.05]}, "list_of_orders": [{"order": "the ground state's order (spins opposed in all of the Mn–Mn pairs at 3.68 Å, all at 5.03 Å, half at 6.93 Å and all of the Eu–Mn pairs at 6.40 Å)", "energy_meV_per_magnetic_atom": -29}, {"order": "spins opposed in all of the Mn–Mn pairs at 3.68 Å, all at 5.03 Å, half at 6.93 Å and none of the Eu–Mn pairs at 6.40 Å", "energy_meV_per_magnetic_atom": -29}, {"order": "spins opposed in all of the Mn–Mn pairs at 3.68 Å, none at 5.03 Å, half at 6.93 Å and half of the Eu–Mn pairs at 6.40 Å", "energy_meV_per_magnetic_atom": -24}, {"order": "parallel spins", "energy_meV_per_magnetic_atom": 0}, {"order": "Eu opposed to Mn (spins opposed in none of the Mn–Mn pairs at 3.68 Å, none at 5.03 Å, none at 6.93 Å and all of the Eu–Mn pairs at 6.40 Å)", "energy_meV_per_magnetic_atom": 14.5}]}, "structure": {"cell": {"a": 3.674, "b": 13.323, "c": 9.597}, "sites": [["Cs", "4c", 0, 0.2778, 0.25], ["Eu", "4a", 0, 0, 0], ["Mn", "4c", 0, 0.552, 0.25], ["O", "4c", 0, 0.9749, 0.25], ["O", "8f", 0, 0.3973, 0.5597]], "relaxed_in": "r²SCAN+U (U = 1.7 eV on Mn)", "starting_structure": "a calculated one from the Open Quantum Materials Database"}, "ground_state": {"method": "r²SCAN+U", "program": "dft", "energy_above_hull_meV_per_atom": 58}, "notes_on_the_results": {"notes": ["By their coarse meshes of k-points, the list's energies can be several meV off.", "Its Eu has a moment of about 6 μB, which marks it as trivalent, or nearly so. The real trivalent ion has no moment in its ground state, since its orbital moment, which is left out here, cancels its spin. r²SCAN+U also puts its one empty majority-spin 4f level at or just above the Fermi level, which closes any real gap or makes it far too narrow.", "Mn spins are opposed in all of the Mn–Mn pairs at 3.67 Å and in all at 5.00 Å. Eu spins are opposed in all of the Eu–Eu pairs at 3.67 Å and in none at 4.80 Å.", "This is the lowest state found from 12 collinear starts. The list's distances and energies, per Eu or Mn atom, are from rougher runs with fewer k-points, on the structure relaxed from parallel spins. With the two compared states relaxed and with the full k-points, this state lies 33 meV per Eu or Mn atom below parallel spins. The list leaves out further states, from −5.0 up.", "In its magnetic order, a distortion shifts atoms by up to 0.02 Å, which is averaged out in the structure that is given. Before that averaging, Eu has 6 O (2 at 2.34, 2 at 2.38 and 2 at 2.42 Å); Mn has 4 O (2 at 1.95, 1 at 2.09 and 1 at 2.12 Å).", "The electrons with a U may settle in several states, and this is the lowest that a search found in this cell."]}}